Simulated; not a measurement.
{"formula": "La3Zn4In2", "space_group": "C2/m", "property": "magnetic ground state among collinear orders", "method": {"name": "r²SCAN", "program": "dft", "known_error": "On metals with no moment on V to Ni or in an f shell in our tests, it told rightly whether a magnet has a net moment or is an antiferromagnet in 4 of 7, gave moments to 7 of 18 that have no magnetic order, and made weak magnets' moments several times too large. Its competing phases and elements may have used any of our builds. Put on one zero, their energies agreed within 0.13 meV per atom in nine of ten, but about one magnetic run in fifty ended in another state."}, "notes": ["The moments are spins alone, and a site's is that within a sphere whose radius is about 0.4 of its atom's shortest bond.", "A label such as La1 counts that element's sites, in the structure's order.", "The polarisation is averaged over about 0.1 eV."], "caution": "Some of these results are doubtful; see the notes after them.", "values": {"magnetic_order": "ferromagnetic", "kind_of_order_is_decided_in_this_method": false, "net_moment_μB_per_formula_unit": 1.2, "magnetisation_T": 0.062, "site_moments_μB": {"La1": 0.15, "La2": 0.11}, "spin_polarisation_at_fermi_level_percent": 32, "list_of_orders": [{"order": "parallel spins", "energy_meV_per_magnetic_atom": 0}, {"order": "spins opposed in half of the La1–La1 pairs at 9.06 Å", "energy_meV_per_magnetic_atom": 2.4}, {"order": "no moments", "energy_meV_per_magnetic_atom": 10.7}]}, "structure": {"cell": {"a": 11.266, "b": 4.71, "c": 9.055, "beta": 110.76}, "sites": [["La", "2a", 0, 0, 0], ["La", "4i", 0.3396, 0, 0.3244], ["Zn", "4i", 0.0736, 0, 0.4157], ["Zn", "4i", 0.2805, 0, 0.9552], ["In", "4i", 0.3758, 0, 0.7119]], "relaxed_in": "r²SCAN", "starting_structure": "a calculated one from the Alexandria database"}, "ground_state": {"method": "r²SCAN", "program": "dft", "energy_above_hull_meV_per_atom": 37}, "notes_on_the_results": {"notes": ["By their coarse meshes of k-points, the list's energies can be several meV off.", "The magnetic order is undecided, since the lowest states are too close to rank with confidence. One of them has opposed spins and no net moment, and the values are for another. DFT often gives a metal weak moments that the real one lacks, so this one's may not be real.", "This is the lowest state found from eight collinear starts. The list's distances and energies, per La, are from rougher runs with fewer k-points, on the structure relaxed from parallel spins. With the two compared states relaxed and with the full k-points, the best other state, which has no moments, lies 9.0 meV per La higher. An order that turns over less often, as with two layers up and two down, or unevenly, as with one spin in four, lies closer to parallel spins, at +3.5 meV per La with the full k-points, but isn't counted as the best other state."]}}